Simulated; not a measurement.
{"formula": "BaRuZnGa2", "space_group": "P4/mmm", "property": "Bader charges", "method": {"name": "r²SCAN, with Bader's analysis of the density", "program": "our DFT code", "known_error": "In our tests on over 100 crystals, our DFT code's and VASP's mean charges of an element differed by 0.01 e in the median, and by about 0.3 e at most, in perchlorates, where our DFT code's match a calculation with all the electrons."}, "notes": ["A Bader charge is not an oxidation state: in a salt it's usually smaller, and in an alloy it also counts how the atoms share the space.", "Our own script averages the atoms' charges, and gives any maximum of the density on a bond between two like atoms of a non-metal or metalloid to those atoms.", "Electrons between the atoms, as in an electride, count as an atom's unless the density has a maximum there."], "values": {"mean_charges_e": {"Ba": 1.23, "Ru": -1.06, "Zn": -0.06, "Ga": -0.06}, "mean_basin_volumes_Å3": {"Ba": 27.2, "Ru": 22.7, "Zn": 20.4, "Ga": 22.0}}, "structure": {"cell": {"a": 4.805, "c": 4.948}, "sites": [["Ba", "1a", 0, 0, 0], ["Ru", "1d", 0.5, 0.5, 0.5], ["Zn", "1c", 0.5, 0.5, 0], ["Ga", "2e", 0, 0.5, 0.5]], "relaxed_in": "r²SCAN", "starting_structure": "a calculated one from the Open Quantum Materials Database"}, "ground_state": {"method": "r²SCAN", "program": "our DFT code", "energy_above_hull_meV_per_atom": 0, "magnetic_order": "none"}, "run_times": {"this_property": ["Our DFT code, r²SCAN single point with Bader charges (5 atoms, 700 k-points): 20 s on 4 vCPUs (AMD EPYC)."]}}